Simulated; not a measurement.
{"stack_from_the_bottom_up": "Mo(110) | about 7.5 N atoms per nm² | Ru(0001)", "subject": "The electrical resistance and the adhesion of a join that holds foreign atoms, such as an etch, a precursor or the air leaves, as at the floor of a via in a chip's wiring.", "series": ["Mo(110) | about 7.5 N atoms per nm² | another conductor (what changes is that conductor, and with it the match of the lattices)", "Ru(0001) | about 7.5 N atoms per nm² | another conductor (what changes is that conductor, and with it the match of the lattices)", "About 7.5 foreign atoms per nm² between Mo(110) and Ru(0001) (what changes is their element)"], "method": {"structure": "Plane-wave PAW r²SCAN in our DFT code, at 0 K, with a smooth cutoff centred on 510 eV and no spin–orbit coupling. The slab has 153 atoms and 97 Å², with vacuum beyond it and a dipole correction. Its crystals share one plane lattice, at which each bulk was relaxed along the normal. Each lead's outer planes keep that bulk's spacing, and the upper ones move as one block. The rest was relaxed with 10 k-points in the plane and 0.2 eV of Gaussian smearing, without spin.", "search": "The learned potentials PET-MAD-XS and PET-MAD proposed forms, in 1,620 relaxations and short anneals. Those varied each crystal's translation and twin, the foreign atoms' places, and the number of each lead's atoms at its face (by whole formula units), which come from or go to its bulk. 4 of 4 independent searches ended within 0.01 J/m² of PET-MAD's lowest. r²SCAN relaxed 12 forms, and the lowest that kept both leads' crystals whole is given. The faces, their orientation and the repeat were chosen, and the foreign atoms were kept at the join and from forming a gas's molecules, so their loss wasn't tried.", "resistance": "Landauer transmission at zero bias between two semi-infinite perfect crystals, from plane-wave PAW DFT in our DFT code, in r²SCAN, PBEsol and LAK (the meta-GGA of Lebeda, Aschebrock and Kümmel), all on one structure. The junction's potential comes from a slab of 313 atoms, with about 15 Å or more of each crystal, k-points that span 38 Å or more, a Gaussian smearing of 0.1 eV and no search for lower electronic states. Each crystal's potential comes from a bulk run of its own. The plane waves fade out smoothly around 510 eV in r²SCAN, 480 eV in PBEsol and 570 eV in LAK. The conductance per area, G, is averaged over the electrons' energies at 300 K, with the atoms at rest, and is summed over 50 inequivalent k-points in r²SCAN, on a fixed mesh of 12×8. With G₁ and G₂ the perfect crystals' ballistic conductances, the specific resistance is 1/G − (1/G₁ + 1/G₂)/2, a formula that takes the arriving electrons' directions to be randomised. 1 fΩ m² is 10⁻¹⁵ Ω m².", "adhesion": "The work of separation is the least that was found for a cut at the join, with the foreign atoms free to take any place on either face, so a fast crack may need more. The leads' atoms only relax after each such move, though that can rebuild a face. None comes from or goes to the bulk on parting, so the faces keep any vacancies of the join. The potentials relaxed 1,068 partings, and r²SCAN their best 6. Those came from two independent searches, whose works differed by 0.01 J/m² (0.4%). They tried other places for the foreign atoms only in cuts that ran among them or within about a plane of the nearest, though then from any depth, and only relaxed the other cuts. Since that had left out the cut between the two conductors, two more searches tried other places there too, in 990 partings. r²SCAN relaxed 6 of those, and the lowest is given, as it needs 0.17 J/m² (4.1%) less on the relaxations' k-points. The other search of that cut ended 0.01 J/m² higher. Each half keeps the stack's plane lattice, and was shaken and relaxed by r²SCAN, with no other search for reconstructions. The energies are single points with 18 k-points and 0.15 eV of smearing, extrapolated to none, each with a search for lower electronic states, which tries other magnetic orders in r²SCAN only. PBEsol and RPBE use r²SCAN's structures, scaled evenly to their own mean volume of the two leads."}, "checks_and_errors": {"resistance": "This method missed its lab check. On sharp joins of 27 pairs of elemental metals, the main method differed from the resistances measured in cold, mostly sputtered multilayers by a factor of 1.8 on average, with 16 too high, and several off by over threefold. A magnet counted by a quarter of the sum of its two spins' resistances. Without the 4 pairs that mix most in those samples the mean factor was 1.6. Where two pairs' measurements differ by over 75%, it ordered them rightly 83% of the time. Through a layer of h-BN it was many orders of magnitude under the one measurement, whose transferred sheet may not have been in clean contact. We found no usable measurement for a conducting liner, a residue or a compound's join. As a second code, SIESTA with TBtrans repeated 88 of our smaller junctions in PBEsol, on the same structures and by the same formula. Of those, 53 had a liner or residue, and 81 were drawn at random. It gave no result on 2 more. It hadn't finished 2 more. Our DFT code's whole resistance differed from SIESTA's by a median 1.9%, and by at most 17%.", "adhesion": "Works of adhesion missed our lab check, on 12 similar pairs, nearly all with Cu. Clean cells at 0 K differed from the measurements, most of which were made hot, by 99% of their size on average (10 too high).", "our_tests_of_these_stacks": "In 12 stacks, longer leads with refined k-points moved the resistance by under 4%, but by 9% through graphene. In eight, denser k-points moved the work by under 1%. The structure is far less sure. Nearly tied forms have differed twofold in resistance. In ten such joins a repeat of 1.6 to 2 times the area, with nearly the same amount, changed the resistance by a median 11% and by up to 33%. It changed the work by a median 11% and by up to 43%, except that the weakest join's doubled. Those changes include any misses of the searches. In 12 drawn at random, a search of twice the effort from another seed ended over 0.01 J/m² lower twice and higher twice, by up to 0.09 J/m² (about 4% of a typical work). ", "limits": "A join with foreign atoms is in the lowest form that was found with the conductors' faces free to rearrange, and not as a process would leave it. Leads of one conductor are aligned or twinned, so their clean join has no ordinary grain boundary and little or no resistance, whereas two conductors' has its own. The repeat is too small for wide islands. Semilocal functionals can make an oxide or a halide conduct too well."}, "layers_in_r²SCAN": {"lower Mo": {"crystal": "bcc", "surface_cells": 14, "principal_strains_in_the_plane_percent": [-0.3, -1.3], "strain_along_the_normal_percent": 0.8}, "N": {"atoms": {"N": 7}, "atoms_per_nm2": 7.2, "range_of_their_heights_A": 0.17}, "upper Ru": {"crystal": "hcp", "surface_cells": 15, "principal_strains_in_the_plane_percent": [1.4, 0.3], "strain_along_the_normal_percent": -0.5, "least_angle_between_its_closest_rows_and_those_of_the_crystal_below_deg": 11}, "atoms_added_to_the_lower_and_the_upper_lead's_perfect_face": [1, 0]}, "resistance": {"by_method": {"r²SCAN": {"specific_resistance_fOhm_m2": 1.17, "conductance_per_fOhm_m2": 0.5288, "perfect_crystal's_ballistic_conductance_per_fOhm_m2": {"lower Mo": 1.18, "upper Ru": 1.67}, "percent_of_channels_reflected": {"lower Mo": 55.2, "upper Ru": 68.3}, "percent_that_must_reflect_for_want_of_a_channel_at_the_same_wavevector_of_this_cell": {"lower Mo": 0.0, "upper Ru": 29.0}, "change_in_the_resistance_on_every_other_k_point_percent": -1.2}, "PBEsol": {"specific_resistance_fOhm_m2": 1.1, "conductance_per_fOhm_m2": 0.552, "perfect_crystal's_ballistic_conductance_per_fOhm_m2": {"lower Mo": 1.22, "upper Ru": 1.66}, "percent_of_channels_reflected": {"lower Mo": 54.8, "upper Ru": 66.7}, "percent_that_must_reflect_for_want_of_a_channel_at_the_same_wavevector_of_this_cell": {"lower Mo": 0.0, "upper Ru": 26.0}, "change_in_the_resistance_on_every_other_k_point_percent": -1.2}, "LAK": {"specific_resistance_fOhm_m2": 1.25, "conductance_per_fOhm_m2": 0.5029, "perfect_crystal's_ballistic_conductance_per_fOhm_m2": {"lower Mo": 1.14, "upper Ru": 1.68}, "percent_of_channels_reflected": {"lower Mo": 55.8, "upper Ru": 70.0}, "percent_that_must_reflect_for_want_of_a_channel_at_the_same_wavevector_of_this_cell": {"lower Mo": 0.0, "upper Ru": 32.0}, "change_in_the_resistance_on_every_other_k_point_percent": -0.7}}, "range_across_methods_as_percent_of_their_mean": 12.9, "what_it_adds_to_a_via_of_10_by_10_nm_in_r²SCAN_ohm": 11.7}, "adhesion": {"the weakest cut": {"work_of_separation_J_m2": {"r²SCAN": 3.85, "PBEsol": 4.34, "RPBE": 3.08}, "N_atoms_on_each_half": {"lower": 6, "upper": 1}, "outer_layers_of_each_relaxed_half_ending_at_its_face": {"lower": "14 Mo / 14 Mo / 6 N (over 0.7 Å) / 1 Mo", "upper": "15 Ru / 15 Ru / 1 N"}, "work_functions_of_the_parted_faces_in_r²SCAN_eV": {"lower half": 4.33, "upper half": 5.04}}}, "other_low_forms": [{"r²SCAN_energy_over_the_given_form_J_m2": 0.012, "r²SCAN_specific_resistance_fOhm_m2": 1.2}, {"r²SCAN_energy_over_the_given_form_J_m2": 0.017, "atoms_added_to_the_lower_and_the_upper_lead's_perfect_face": [-1, 0], "r²SCAN_specific_resistance_fOhm_m2": 1.23}], "with_copper_for_comparison": {"Cu(111) | about 7.5 N atoms per nm² | Cu(111)": {"specific_resistance_fOhm_m2": {"r²SCAN": 1.45, "PBEsol": 1.42, "LAK": 1.49}, "work_of_separation_J_m2": {"r²SCAN": 2.31, "PBEsol": 2.48, "RPBE": 1.54}, "notes": ["On parting, 9 Cu of the leads moved by over 1 Å (up to 2.1), and the work includes whatever that rebuilding gains."]}}, "bonds_and_charges_in_r²SCAN": {"N": {"its_atoms": {"N": {"atoms": 7, "mean_bader_charge_e": -1.49}}, "their_neighbours": {"N-N": {"shortest_A": 2.67}, "N-Mo": {"shortest_A": 2.0, "within_2.59_A": {"for_each_atom": 5.9, "mean_A": 2.12}}, "N-Ru": {"shortest_A": 3.4}}, "the_leads'_atoms_that_it_touches_beyond_that_range": {"Mo": {"atoms": 27, "mean_bader_charge_e": 0.49}}}, "the leads' deeper relaxed planes": {"lower Mo": {"Mo": {"atoms": 15, "mean_bader_charge_e": 0.03}}, "upper Ru": {"Ru": {"atoms": 30, "mean_bader_charge_e": 0.0}}}, "net_bader_charge_e_per_nm2": {"N": -10.8}}, "notes": ["From the bottom up, the repeat's layers of atoms around the N are 14 Mo / 14 Mo / 7 N / 15 Mo / 15 Ru, with 2.3, 1.3, 1.3 and 2.2 Å between their mean heights. The plane there that the fewest bonds between the leads' atoms cross has 38% as many as in the lower crystal, counting a bond as fading from 2.77 to 3.1 Å.", "On parting, 8 Mo of the leads moved by over 1 Å (up to 1.9), and the work includes whatever that rebuilding gains."], "structure": {"about": "The relaxed slab. Its first 28 atoms and its next 30 are perfect crystal, which the lower and the upper lead continue.", "cell_A": [[8.1495, 0.0, 0.0], [1.434, 11.8578, 0.0], [0.0, 0.0, 34.0]], "atoms_A": [["Mo", 6.026, 1.694, 8.745], ["Mo", 6.915, 4.235, 8.745], ["Mo", 7.805, 6.776, 8.745], ["Mo", 8.694, 9.317, 8.745], ["Mo", 0.0, 0.0, 8.745], ["Mo", 0.889, 2.541, 8.745], ["Mo", 1.779, 5.082, 8.745], ["Mo", 2.668, 7.623, 8.745], ["Mo", 3.558, 10.164, 8.745], ["Mo", 3.013, 0.847, 8.745], ["Mo", 3.902, 3.388, 8.745], ["Mo", 4.792, 5.929, 8.745], ["Mo", 5.681, 8.47, 8.745], ["Mo", 6.571, 11.011, 8.745], ["Mo", 7.532, 2.117, 6.5], ["Mo", 8.422, 4.658, 6.5], ["Mo", 1.162, 7.199, 6.5], ["Mo", 2.051, 9.74, 6.5], ["Mo", 1.506, 0.423, 6.5], ["Mo", 2.396, 2.964, 6.5], ["Mo", 3.285, 5.505, 6.5], ["Mo", 4.175, 8.046, 6.5], ["Mo", 5.064, 10.587, 6.5], ["Mo", 4.519, 1.27, 6.5], ["Mo", 5.409, 3.811, 6.5], ["Mo", 6.298, 6.352, 6.5], ["Mo", 7.188, 8.893, 6.5], ["Mo", 8.077, 11.434, 6.5], ["Ru", 6.734, 3.47, 24.497], ["Ru", 1.301, 3.47, 24.497], ["Ru", 4.018, 3.47, 24.497], ["Ru", 5.361, 1.099, 24.497], ["Ru", 8.077, 1.099, 24.497], ["Ru", 2.644, 1.099, 24.497], ["Ru", 5.421, 10.585, 24.497], ["Ru", 8.138, 10.585, 24.497], ["Ru", 2.705, 10.585, 24.497], ["Ru", 4.048, 8.213, 24.497], ["Ru", 6.765, 8.213, 24.497], ["Ru", 1.332, 8.213, 24.497], ["Ru", 2.675, 5.842, 24.497], ["Ru", 5.391, 5.842, 24.497], ["Ru", 8.108, 5.842, 24.497], ["Ru", 8.095, 4.264, 26.618], ["Ru", 2.662, 4.264, 26.618], ["Ru", 5.379, 4.264, 26.618], ["Ru", 6.722, 1.892, 26.618], ["Ru", 1.289, 1.892, 26.618], ["Ru", 4.005, 1.892, 26.618], ["Ru", 6.782, 11.378, 26.618], ["Ru", 9.499, 11.378, 26.618], ["Ru", 4.066, 11.378, 26.618], ["Ru", 5.409, 9.007, 26.618], ["Ru", 8.125, 9.007, 26.618], ["Ru", 2.692, 9.007, 26.618], ["Ru", 4.036, 6.635, 26.618], ["Ru", 6.752, 6.635, 26.618], ["Ru", 1.319, 6.635, 26.618], ["Mo", 8.068, 1.109, 15.905], ["Mo", 1.346, 3.468, 16.037], ["Mo", 2.709, 5.849, 15.926], ["Mo", 1.337, 8.182, 15.9], ["Mo", 2.659, 10.551, 15.879], ["Mo", 2.601, 1.127, 15.947], ["Mo", 4.012, 3.48, 16.026], ["Mo", 4.019, 8.206, 15.805], ["Mo", 6.782, 8.286, 15.894], ["Mo", 5.443, 10.513, 15.931], ["Mo", 5.388, 1.099, 16.023], ["Mo", 6.754, 3.456, 15.902], ["Mo", 8.073, 5.837, 15.917], ["Mo", 8.185, 10.581, 15.863], ["Mo", 3.007, 0.859, 13.135], ["Mo", 3.869, 3.444, 13.203], ["Mo", 4.752, 5.987, 13.341], ["Mo", 5.674, 8.477, 13.286], ["Mo", 6.694, 10.915, 13.318], ["Mo", 5.994, 1.724, 13.224], ["Mo", 6.849, 4.152, 13.137], ["Mo", 7.866, 6.893, 13.197], ["Mo", 8.718, 9.302, 13.298], ["Mo", 1.436, 11.83, 13.239], ["Mo", 0.89, 2.454, 13.289], ["Mo", 1.768, 4.97, 13.263], ["Mo", 2.667, 7.597, 13.323], ["Mo", 3.604, 10.102, 13.234], ["Mo", 4.526, 1.262, 10.983], ["Mo", 5.365, 3.826, 10.953], ["Mo", 6.292, 6.352, 11.004], ["Mo", 7.197, 8.897, 11.006], ["Mo", 8.086, 11.433, 11.023], ["Mo", 7.532, 2.115, 10.999], ["Mo", 8.425, 4.66, 10.986], ["Mo", 1.197, 7.199, 10.962], ["Mo", 2.069, 9.722, 10.996], ["Mo", 1.513, 0.399, 10.97], ["Mo", 2.365, 2.946, 10.963], ["Mo", 3.272, 5.52, 10.991], ["Mo", 4.198, 8.04, 10.998], ["Mo", 5.08, 10.574, 11.014], ["Ru", 8.094, 4.257, 18.096], ["Ru", 2.666, 4.286, 18.16], ["Ru", 5.395, 4.241, 18.144], ["Ru", 6.723, 1.899, 18.104], ["Ru", 1.27, 1.88, 18.153], ["Ru", 3.991, 1.889, 18.155], ["Ru", 9.503, 11.388, 18.097], ["Ru", 4.064, 11.376, 18.094], ["Ru", 6.78, 11.355, 18.11], ["Ru", 5.394, 8.989, 18.103], ["Ru", 8.126, 9.011, 18.117], ["Ru", 2.703, 9.0, 18.059], ["Ru", 4.012, 6.662, 18.132], ["Ru", 6.771, 6.658, 18.126], ["Ru", 1.317, 6.626, 18.079], ["Ru", 6.741, 3.466, 20.285], ["Ru", 1.297, 3.468, 20.285], ["Ru", 4.021, 3.471, 20.279], ["Ru", 5.363, 1.093, 20.273], ["Ru", 8.073, 1.094, 20.283], ["Ru", 2.64, 1.09, 20.266], ["Ru", 5.421, 10.578, 20.257], ["Ru", 8.145, 10.582, 20.251], ["Ru", 2.7, 10.577, 20.247], ["Ru", 4.047, 8.221, 20.28], ["Ru", 6.764, 8.219, 20.257], ["Ru", 1.336, 8.212, 20.253], ["Ru", 2.674, 5.852, 20.288], ["Ru", 5.389, 5.843, 20.272], ["Ru", 8.111, 5.837, 20.27], ["Ru", 8.094, 4.266, 22.388], ["Ru", 2.661, 4.265, 22.392], ["Ru", 5.38, 4.263, 22.391], ["Ru", 6.723, 1.89, 22.39], ["Ru", 1.288, 1.888, 22.392], ["Ru", 4.004, 1.886, 22.387], ["Ru", 6.783, 11.373, 22.379], ["Ru", 9.501, 11.373, 22.387], ["Ru", 4.065, 11.374, 22.377], ["Ru", 5.408, 9.005, 22.387], ["Ru", 8.125, 9.005, 22.382], ["Ru", 2.69, 9.009, 22.379], ["Ru", 4.035, 6.639, 22.391], ["Ru", 6.753, 6.639, 22.38], ["Ru", 1.315, 6.639, 22.38], ["N", 4.132, 11.39, 14.698], ["N", 1.321, 6.564, 14.548], ["N", 5.277, 4.351, 14.606], ["N", 8.304, 4.116, 14.555], ["N", 6.591, 0.278, 14.526], ["N", 4.104, 1.901, 14.594], ["N", 6.408, 6.768, 14.578], ["Mo", 5.351, 5.866, 16.091]]}, "run_times": ["r²SCAN relaxation of a bulk crystal, in our DFT code, 2 runs (1 to 2 atoms): 5 to 8 s each on 8 vCPUs (AMD EPYC).", "r²SCAN relaxation of the bulk crystals on their common plane lattice, in our DFT code (1 atoms): 139 s on 16 vCPUs (Intel Xeon).", "search for the stack's forms with the learned potentials PET-MAD-XS and PET-MAD, 4 runs (151 to 153 atoms): 2,370 to 5,140 s each on 16 vCPUs (AMD EPYC).", "r²SCAN relaxation of the stack, in our DFT code, 12 runs (150 to 153 atoms): 512 to 2,706 s each on 32 vCPUs (AMD EPYC, AMD EPYC 9755, Intel Xeon).", "r²SCAN single point of a strained bulk crystal, in our DFT code (1 atoms): 66 s on 16 vCPUs (Intel Xeon).", "r²SCAN single point, in our DFT code, 4 runs (77 to 153 atoms): 48 to 126 s each on one H100.", "search for the weakest cut with the learned potentials PET-MAD-XS and PET-MAD, 4 runs (153 atoms): 275 to 630 s each on 16 vCPUs (AMD EPYC, Intel Xeon).", "r²SCAN relaxation of one of the parted halves, in our DFT code, 24 runs (59 to 94 atoms): 118 to 759 s each on 16 vCPUs (AMD EPYC, AMD EPYC 9755, Intel Xeon, Intel Xeon 6975P-C, Intel Xeon Platinum 8488C).", "r²SCAN single point, in our DFT code, in which at least one calculation stopped for want of memory: 603 s on 16 vCPUs (AMD EPYC).", "PBEsol relaxation of a bulk crystal, in our DFT code, 2 runs (1 to 2 atoms): 5 to 10 s each on 8 vCPUs (AMD EPYC).", "PBEsol single point, in our DFT code, 2 runs (76 to 77 atoms): 857 to 1,445 s each on 16 vCPUs (Intel Xeon).", "RPBE relaxation of a bulk crystal, in our DFT code, 2 runs (1 to 2 atoms): 5 to 10 s each on 8 vCPUs (AMD EPYC).", "RPBE single point, in our DFT code, in which at least one calculation stopped for want of memory: 629 s on 16 vCPUs (Intel Xeon).", "RPBE single point, in our DFT code, 2 runs (77 to 153 atoms): 28 to 64 s each on one H100.", "r²SCAN single point, in our DFT code (76 atoms): 1,514 s on 16 vCPUs (AMD EPYC).", "RPBE single point, in our DFT code (76 atoms): 3,750 s on 16 vCPUs (Intel Xeon).", "PBEsol single point, in our DFT code (153 atoms): 56 s on one H100.", "r²SCAN transmission in our DFT code, 3 runs (311 to 313 atoms): 228 to 234 s each on one H100.", "PBEsol transmission in our DFT code (313 atoms): 211 s on one H100.", "LAK transmission in our DFT code (313 atoms): 276 s on one H100."]}